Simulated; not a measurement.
{"formula": "Tl2TeI6", "space_group": "P2_1/c", "property": "relaxed structure and ground state", "method": {"name": "PBE0", "program": "dft", "in_general": "The crystal is relaxed with density functional theory in a plane-wave PAW code, using PBE0, a hybrid functional with a quarter of exact exchange, with spin. DFT starts from a learned potential's guess (PET-MAD or PET-OMat) where that lies near the starting structure, and from the starting structure too where the guess goes far. A few collinear magnetic orders are tried wherever a moment survives, and the relaxation keeps the starting symmetry unless such an order lowers it. All this is at 0 K, for perfectly ordered crystals, without zero-point energy, spin–orbit coupling, a Hubbard U or long-range dispersion forces. Here r²SCAN relaxes each crystal first and searches its magnetic orders. PBE0 then relaxes it again on a coarser k-mesh, and its energy is corrected to the usual mesh by the change that r²SCAN shows between the two. In HSE06, where we tested it, that leaves an error of about 2 meV per atom in an insulator, and up to 20 in a metal. Where both functionals give a crystal no moments and a gap of over 0.15 eV, and r²SCAN shows that the coarser mesh displaces its structure, that is corrected in the same way.", "caveats": ["Here k is in the reciprocal axes of the conventional cell. PBE0 is meant for wide gaps. In our tests, those that it put under 5 eV were 0.5 eV too wide on average, though ZnO's and AgCl's were a little too narrow.", "Spin–orbit coupling, which is left out, may narrow this gap. In our tests on 202 insulators with thallium, pooled over methods from PBE and r²SCAN to hybrids and G₀W₀, it took 0.15 eV off the gap in the median, and up to 1.0."]}, "values": {"volume_Å3_per_atom": 43.64, "density_g_per_cm3": 5.49, "formation_energy_eV_per_atom": -0.426, "band_gap_eV": 3.0, "least_direct_gap_eV": 3.12, "magnetic_order": "none"}, "structure": {"cell": {"a": 7.94, "b": 8.756, "c": 13.724, "beta": 124.59}, "sites": [["Tl", "4e", 0.2804, 0.1005, 0.7529], ["Te", "2a", 0, 0, 0], ["I", "4e", 0.1631, 0.0135, 0.2528], ["I", "4e", 0.224, 0.7127, 0.0416], ["I", "4e", 0.3502, 0.1803, 0.0452]], "relaxed_in": "PBE0", "starting_structure": "a measured one from the Crystallography Open Database", "before_relaxation": {"space_group": "P2_1/c", "cell": {"a": 7.765, "b": 8.174, "c": 13.756, "beta": 124.2}, "sites": [["Tl", "4e", 0.2902, 0.0815, 0.7551], ["Te", "2a", 0, 0, 0], ["I", "4e", 0.1817, 0.0024, 0.2526], ["I", "4e", 0.2366, 0.7084, 0.025], ["I", "4e", 0.3555, 0.1926, 0.0439]]}}, "measured": ["Measured at an unlisted temperature: a = 7.765 Å, b = 8.174 Å, c = 13.756 Å and β = 124.20° (Journal of Alloys and Compounds 367, 115, 2004; COD 1533514). The relaxed volume is 8.8% larger. In the measured cell, the relaxed fractional coordinates put every atom within 0.30 Å of its measured place."], "notes_on_the_results": {"notes": ["Relaxed Tl₂TeI₆: space group P2_1/c, 18 atoms in the primitive cell, 43.64 Å³ per atom, 5.49 g/cm³", "Neighbours: Tl has 8 I at 3.51 to 3.87 Å [1 more I at 4.57 Å]. Te has 6 I at 2.94 Å [TeI₆ octahedron]. I1 has 1 Te at 2.94 Å and 2 Tl at 3.51 and 3.62 Å. I2 has 1 Te at 2.94 Å and 3 Tl (1 at 3.68, 1 at 3.83 and 1 at 3.87 Å). I3 has 1 Te at 2.94 Å and 3 Tl (1 at 3.62, 1 at 3.73 and 1 at 3.79 Å).", "DFT ends in this structure both from the starting structure and from a learned potential's guess. Those two relaxations were in r²SCAN, from whose result PBE0 went on.", "Formation energy: −0.426 eV per atom, from hcp Tl (space group P6_3/mmc), trigonal Te (space group P3_121) and solid I₂ (space group Cmce).", "Magnetism: no moments.", "r²SCAN had relaxed the crystal to 42.43 Å³ per atom.", "Band gap (PBE0): 3.00 eV, indirect, from a point near k = (0.05, 0.22, −0.18) to the zone-boundary point k = (0.5, 0, 0). The least direct gap is 3.12 eV, at the zone-boundary point k = (0.5, 0, 0). Spin–orbit coupling, which is left out, may narrow this gap. In our tests on 202 insulators with thallium, pooled over methods from PBE and r²SCAN to hybrids and G₀W₀, it took 0.15 eV off the gap in the median, and up to 1.0. On this structure r²SCAN's gap is 1.99 eV, and its least direct gap is 2.09 eV. Here k is in the reciprocal axes of the conventional cell. PBE0 is meant for wide gaps. In our tests, those that it put under 5 eV were 0.5 eV too wide on average, though ZnO's and AgCl's were a little too narrow."]}, "run_times": {"this_calculation": ["r²SCAN single point, 3 runs (18 atoms): from 15 s (8 k-points) to 58 s (18 k-points, spin-polarised) on 4 vCPUs (AMD EPYC), summing to 2.1 min.", "r²SCAN single point (18 atoms, 60 k-points): 11 s on 16 vCPUs (AMD EPYC).", "r²SCAN relaxation, 2 runs (18 atoms): 20 s (60 k-points, 2 steps) and 24 s (12 k-points, 6 steps) on 16 vCPUs.", "r²SCAN relaxation, 2 runs (18 atoms, 8 k-points): 24 s (3 steps) and 40 s (5 steps) on 4 vCPUs (AMD EPYC).", "PBE0 relaxation (18 atoms, 8 k-points, 6 steps): 74 s on 32 vCPUs (AMD EPYC).", "r²SCAN single point with band energies, 3 runs (18 atoms, 12 k-points): from 9 s (bands at 17 k-points) to 27 s (bands at 51 k-points) on 16 vCPUs, summing to 57 s.", "PBE0 single point with band energies (18 atoms, 12 k-points, bands at 3 k-points): 43 s on 32 vCPUs (AMD EPYC).", "Together these used 1.7 vCPU-hours."]}}